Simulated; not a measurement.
{"formula": "Sr2CaBiO6", "space_group": "R-3", "property": "orbital make-up of the electronic states", "method": {"name": "r²SCAN, with Löwdin's projections of the states", "program": "our DFT code", "known_error": "In our tests on 61 crystals, our DFT code and VASP agreed within 0.05 eV on a centre and 1 point on a share nine times in ten, but another choice of orbitals often changes a share by 10 to 60% of itself, and typically moves a centre by 0.1 eV, or by 0.3 for an early metal's d and 0.7 for a metal's p."}, "notes": ["Our DFT code projects the states on free atoms' orbitals, made orthogonal by Löwdin's method, and our own script averages over energy, so counts and shares are approximate.", "A shell's centre is the mean energy of the middle 80% of its filled states, over all its element's atoms, and its marks are the means around their 10% and 90% points. Its count includes its share of the bonds, so a formally empty shell has one too.", "What a shell has below the lowest energy that is counted, as in the 2s bands of N, O and F, is left out, so its count can be short.", "Energies are from the Fermi level, and states are counted down to −12 eV, or −17 for Bi 6s. A shell may have gaps between its marks, so its centre is a mean and needn't be a level. Weight in a distant band can pull a mark far out, and the centre too.", "Densities of states are of both spins, and are converged to about 5%, except beside narrow peaks and in dips. Those at the Fermi level are averaged over about 0.1 eV, so beside a steep edge they take in its tail.", "The rest of the states lies in shells that aren't named, such as most elements' outer s, or in no orbital, as between the atoms. Most metals' empty p shells aren't projected on, so their neighbours' counts and shares take in part of that weight.", "The empty d shells of Sr and Ca are projected on for the shares, and not for the counts.", "The d shells of Sr and Ca are wide enough to take in part of the neighbours' states, so their weight at the Fermi level can be too high.", "These states are calculated without spin–orbit coupling, which would split Bi 6p.", "The remaining notes are on the crystal's structure and ground state.", "r²SCAN can give a metal moments that are too large, or that the real one lacks, and can choose the wrong order."], "caution": "The crystal's structure or ground state is in some doubt; see the notes after the results.", "values": {"filled_shells": {"Bi 6s": {"electrons_per_atom": 0.9, "centre_eV": -7.87, "lower_mark_eV": -8.4, "upper_mark_eV": -7.8}, "Bi 6p": {"electrons_per_atom": 1.1, "centre_eV": -3.31, "lower_mark_eV": -3.6, "upper_mark_eV": -2.9}, "O 2p": {"electrons_per_atom": 5.1, "centre_eV": -1.28, "lower_mark_eV": -3.3, "upper_mark_eV": -0.3}}, "states_at_the_fermi_level_per_eV_per_atom": 0.65, "mean_states_per_eV_per_atom_in_ranges_from_the_fermi_level": {"−1.5 to 0 eV": 1.41, "−0.3 to 0 eV": 0.89, "0 to 0.3 eV": 0.33, "0 to 1.5 eV": 0.066}, "shares_at_the_fermi_level_percent": {"O 2p": 95, "Sr 4d": 2, "Ca 3d": 1, "the rest": 2}, "states_at_the_fermi_level_per_eV_per_atom_of_its_element": {"Sr 4d": 0.07, "Ca 3d": 0.039, "Bi 6s": 0.001, "Bi 6p": 0.008, "O 2p": 1.02}}, "structure": {"cell": {"a": 6.057, "c": 14.346}, "sites": [["Sr", "6c", 0, 0, 0.2582], ["Ca", "3a", 0, 0, 0], ["Bi", "3b", 0, 0, 0.5], ["O", "18f", 0.0235, 0.4238, 0.2499]], "relaxed_in": "r²SCAN", "starting_structure": "a calculated one from the Open Quantum Materials Database"}, "ground_state": {"method": "r²SCAN", "program": "our DFT code", "energy_above_hull_meV_per_atom": 98, "magnetic_order": "ferromagnetic"}, "notes_on_the_results": {"notes": ["Within 1.5 eV of the Fermi level the density of states, per eV and atom and averaged over about 0.1 eV, is highest (1.88) at −0.75 eV. It stays above half of that from −1.53 to −0.18 eV, which reaches beyond those 1.5 eV. Within 1.5 eV of the Fermi level it is lowest (0.000) at the upper end of that range.", "The remaining notes are on the crystal's structure and ground state.", "The crystal's carriers and moments are those of holes in its anions' p bands. A functional without exact exchange spreads such holes too far, and so can a hybrid on the same symmetric structure. A real crystal would probably trap them, on single anions or in bonds between two, and not be a magnetic metal."]}, "run_times": {"this_property": ["Our DFT code, r²SCAN single point with density of states, 2 runs (10 atoms, 7×7×7 k-mesh, 13×13×13 k-mesh for the density of states, spin-polarised): 41 to 85 s each on 16 vCPUs (Intel Xeon).", "Of these, the runs added for the analysis of the shells (methods run: r²SCAN) used 23 vCPU-minutes.", "Of these, the runs added for the analysis of the Fermi level (methods run: r²SCAN) used 11 vCPU-minutes.", "A calculation may also rest on runs that weren't added for it."]}}